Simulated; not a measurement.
{"formula": "Mn2FeAl3", "space_group": "P4/mmm", "property": "surface energy and work function", "of": {"face": "(1 0 0)", "termination": "half a plane of Mn2Fe, with 3 Al at 1.36 Å beneath it as cut"}, "method": {"name": "r²SCAN on a slab", "program": "dft", "known_error": "In our r²SCAN tests on four faces of Fe and Ni, work functions were 0.25 to 1.0 eV too low, and Fe's mean surface energy matched measurement; other magnets' are untested."}, "notes": ["The slab was started in the crystal's magnetic order, and no other was tried at the face.", "The surface stress is rough: in our test on one face of a metal, it went from 0.8 to 1.9 N/m with the mesh and the thickness.", "The moments are sizes, for each element's outermost atoms, however deep those lie. Each is within a sphere whose radius is about 0.4 of its atom's shortest bond, so a change in that bond at the face changes the value by that alone.", "The cut leaves half of one plane on each side, and a face that ends in a whole plane can have very different values.", "The slab is bare and stoichiometric. A learned potential (PET-OMat) chose its cut and starting positions, from which r²SCAN relaxed it. A reconstruction may have been missed, and no other thickness was tried.", "The remaining notes are on the crystal's structure and ground state.", "r²SCAN puts the magnetic metals Cr, Fe and Co too low in energy beside many of their compounds, so one that has been made can seem unstable, most of all where that element is among its competing phases.", "r²SCAN can give a metal moments that are too large, or that the real one lacks, and can choose the wrong order."], "structure": {"cell": {"a": 2.717, "c": 10.779}, "sites": [["Mn", "2g", 0, 0, 0.3319], ["Fe", "1a", 0, 0, 0], ["Al", "1d", 0.5, 0.5, 0.5], ["Al", "2h", 0.5, 0.5, 0.1657]], "relaxed_in": "r²SCAN", "starting_structure": "a calculated one from the Alexandria database", "slab": {"atoms": 48, "thickness_A": 10.9, "surface_cell": {"a": 2.72, "b": 21.56, "gamma": 90.0}}}, "values": {"surface_energy_J_per_m2": 1.87, "work_function_eV": 4.15, "tensile_surface_stress_averaged_over_directions_N_per_m": 1.6, "outer_atoms_move_out_from_slab_middle_A": {"Mn": -0.04, "Fe": -0.26}, "moment_within_spheres_of_topmost_atoms_μB": {"Mn": 3.89, "Fe": 2.87}, "their_moment_within_spheres_in_the_crystal_μB": {"Mn": 2.83, "Fe": 2.61}}, "ground_state": {"method": "r²SCAN", "program": "dft", "energy_above_hull_meV_per_atom": 17, "magnetic_order": "ferrimagnetic"}, "notes_on_the_results": {"notes": ["The cut breaks 27.3 Mn–Al (2.63 to 2.64 Å), 13.7 Fe–Al (2.62 Å), 10.2 Al–Al (2.72 Å), 6.8 Mn–Mn (2.72 Å) and 3.4 Fe–Fe (2.72 Å) bonds per nm², for the two new faces together.", "Another cut of this face gives 2.0 J/m², as the mean of its two sides."]}, "run_times": {"this_property": ["The learned potential PET-OMat, first guess at the structure, which DFT may not use (6 atoms): 8 s on 4 vCPUs (Intel Xeon).", "The learned potential PET-OMat, screening and relaxations of candidate slabs, 3 runs (at most 96 atoms): from 31 s (1 face) to 2.8 min (14 faces) on 16 vCPUs, summing to 4.7 min.", "r²SCAN relaxation in a fixed cell (30 atoms, 42 k-points, spin-polarised, cell with vacuum, 6 steps): 70 s on 16 vCPUs (AMD EPYC).", "r²SCAN single point (30 atoms, 80 k-points, spin-polarised, cell with vacuum): 5 s on one H100 GPU.", "r²SCAN single point, 2 runs (6 atoms, spin-polarised): 19 s (2,800 k-points) and 41 s (2,400 k-points) on 4 vCPUs (AMD EPYC 9R45).", "r²SCAN relaxation in a fixed cell, 3 runs (spin-polarised, cell with vacuum): from 28 s (12 atoms, 196 k-points, 5 steps) to 2.1 min (48 atoms, 28 k-points, 6 steps) on 16 vCPUs (AMD EPYC), summing to 4.2 min.", "r²SCAN single point, 5 runs (spin-polarised): from 13 s (6 atoms, 2,880 k-points) to 2.0 min (48 atoms, 60 k-points, cell with vacuum) on 16 vCPUs (AMD EPYC), summing to 4.3 min.", "Together these used 3.9 vCPU-hours and 5 s of an H100.", "These runs were for 4 cuts of its faces together."]}}